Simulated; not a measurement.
{"formula": "VNi3Pt", "space_group": "Cm", "property": "magnetic ground state among collinear orders", "method": {"name": "r²SCAN", "program": "dft", "known_error": "On metals of V to Ni other than oxides and halides in our tests, it told rightly whether a magnet has a net moment or is an antiferromagnet in 82 of 96, made strong magnets' net moments 14% too large on average, and gave moments to 13 of 22 that have no magnetic order. Its competing phases and elements may have used any of our builds. Put on one zero, their energies agreed within 0.13 meV per atom in nine of ten, but about one magnetic run in fifty ended in another state."}, "notes": ["The moments are spins alone, and a site's is that within a sphere whose radius is about 0.4 of its atom's shortest bond.", "A label such as Ni1 counts that element's sites, in the structure's order.", "The values with spin–orbit coupling rest on a further run, with no atom moved and the spins started along c. All the others leave it out.", "Moments that are too large can reverse the polarisation's sign, as they do in iron.", "In our tests r²SCAN made most magnetic metals' net moments too large, a few by over half. A weak moment can be several times too large, and even a large one may not be real."], "caution": "Some of these results are doubtful; see the notes after them.", "values": {"magnetic_order": "ferrimagnetic", "kind_of_order_is_decided_in_this_method": true, "net_moment_μB_per_formula_unit": 1.04, "magnetisation_T": 0.2, "site_moments_μB": {"V": -0.23, "Ni1": 0.45, "Ni2": 0.4, "Ni3": 0.44, "Pt": 0.1}, "spin_polarisation_at_fermi_level_percent": -51, "with_spin_orbit": {"sizes_of_spin_moments_μB": {"V": 0.2, "Ni": 0.41}, "net_spin_moment_μB_per_formula_unit": 1.0}, "without_it_on_the_same_k_points": {"sizes_of_spin_moments_μB": {"V": 0.22, "Ni": 0.43}, "net_spin_moment_μB_per_formula_unit": 1.07}, "list_of_orders": [{"order": "the ground state's order (spins opposed in all of the Ni3–V pairs at 2.48 Å, none of the Ni2–Ni3 pairs at 2.49 Å, none at 3.66 Å and none of the Ni1–Ni1 pairs at 4.47 Å)", "energy_meV_per_magnetic_atom": 0}, {"order": "spins opposed in none of the Ni2–Ni3 pairs at 2.49 Å and all at 3.66 Å (no moment on V and 0.3 μB on only 2/3 of the Ni)", "energy_meV_per_magnetic_atom": 5.6}, {"order": "spins opposed in all of the Ni1–Ni1 pairs at 4.47 Å (0.1 μB on V and 0.2 μB on only 1/3 of the Ni)", "energy_meV_per_magnetic_atom": 5.6}]}, "structure": {"cell": {"a": 8.119, "b": 3.577, "c": 5.777, "beta": 134.85}, "sites": [["V", "2a", 0, 0, 0], ["Ni", "2a", 0.2059, 0, 0.6101], ["Ni", "2a", 0.3967, 0, 0.1862], ["Ni", "2a", 0.6139, 0, 0.8067], ["Pt", "2a", 0.8027, 0, 0.4027]], "relaxed_in": "r²SCAN", "starting_structure": "a calculated one from the Alexandria database"}, "ground_state": {"method": "r²SCAN", "program": "dft", "energy_above_hull_meV_per_atom": 51}, "notes_on_the_results": {"notes": ["By their coarse meshes of k-points, the list's energies can be several meV off.", "The polarisation is averaged over about 0.1 eV, and is negative since it favours the minority spin.", "Spins are opposed in all of the Ni3–V pairs at 2.48 Å and in none of the Ni2–Ni3 pairs at 2.49 Å. DFT often gives a metal weak moments that the real one lacks, so this one's may not be real.", "This is the lowest state found from 33 collinear starts. The list's distances and energies, per V or Ni atom, are from rougher runs with fewer k-points, on the structure relaxed from parallel spins. Some spins of a parallel start turned over by themselves, so there is no relaxed parallel state to compare with. The list leaves out further states, from +5.8 up."]}}